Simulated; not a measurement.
{"material": "Si/Si₀.₇₈₁₂₅Ge₀.₂₁₈₇₅ on Si(110)", "family": "junctions of silicon, germanium and tin", "design": {"substrate": "Si", "face": "110", "first": "Si", "second": "Si0.78125Ge0.21875"}, "junction": "Si/Si₀.₇₈₁₂₅Ge₀.₂₁₈₇₅ on Si(110)", "substrate": "Si", "face": "110", "method": "VASP. Each layer is strained to the substrate's lattice and relaxed in r²SCAN+rVV10. Its band edges are HSE06's, plus the shift that spin–orbit coupling gives the valence edge in r²SCAN. A superlattice of the two, relaxed in r²SCAN, lines them up. An alloy's conduction edge is the centre of its lowest unfolded valley. Its valence edge comes from the centre of its cell's three top levels, split again by the standard three-band formula, with its parents' calculated splitting under this strain and the cell's own strength of spin–orbit coupling.", "check_against_measurements": {"summary": "Against 19 measured junctions on (001), the barrier for holes missed by 0.10 eV on average, which passed narrowly. Most were measured by only one laboratory each, 17 have pure silicon as one side, and only three differ in tin, by up to 10%. The four barriers for electrons all join silicon to alloys with at most 35% germanium, so those in germanium-rich or tin alloys are unchecked, as are junctions of germanium with its tin alloys, the (110) face and the gaps.", "properties": {"barrier for holes": {"bar": "met", "least_change_taken_as_resolved": "0.2 eV"}, "barrier for electrons": {"bar": "missed, with only four measured junctions against the six needed, though those were 0.05 eV off on average", "least_change_taken_as_resolved": "0.2 eV"}}}, "limits": "The atoms are at rest and the interfaces abrupt. Each layer is taken as coherent and uniform, whether or not it could be grown so. This method's gaps are mostly too small, by up to about 0.3 eV in cubic III–V compounds, 0.5 in cubic II–VI ones and 0.9 in ZnO, so it can close a narrow gap that is really open. Against the centre of the top levels in cells of 256 atoms, in r²SCAN without spin–orbit coupling, an alloy's valence edge was mostly within 0.04 eV, but up to 0.12 too low in alloys of very unlike anions, whose highest, partly localised level lay up to 0.18 above it. The small cell also mixes the valleys, so the conduction edge can lie 0.3 eV above the cell's lowest level, and is then uncertain by about 0.1.", "definition": "A barrier is the step in energy that a carrier meets in passing from the first layer into the second, as the mean of the superlattice's two interfaces. For electrons it is the second layer's conduction edge less the first's, and for holes the first layer's valence edge less the second's.", "barriers_eV": {"HSE06": {"electrons": 0.056, "holes": -0.229}, "HSE06 with spin–orbit coupling": {"electrons": 0.056, "holes": -0.24}}, "alignment_as_calculated": "of type II, with electrons in the first layer and holes in the second, whose edges lie 0.88 eV apart, though its smaller barrier is near enough to zero for the method's error to change the type", "first_layer": {"material": "Si", "cell": "four atoms", "unstrained_a_by_Vegards_law_A": 5.432, "mean_strain_in_plane_percent": 0.0, "strain_along_growth_axis_percent": -0.0, "mean_tensile_stress_in_plane_GPa": 0.0, "mean_bond_lengths_A": {"Si–Si": 2.352}, "band_gap_eV": {"HSE06": 1.138, "HSE06 with spin–orbit coupling": 1.123}, "HSE06_valleys_above_conduction_edge_eV": {"Δ": [-0.0, -0.0, 0.0], "X": [0.15, 0.15, 0.15], "L": [1.1, 1.1, 1.1, 1.1], "Γ": [2.18]}, "r2SCAN_splitting_of_top_two_valence_bands_eV": 0.0, "structure_before_relaxing": {"cell_A": [[3.841, 0.0, 0.0], [0.0, 5.432, 0.0], [0.0, 0.0, 3.841]], "symbols": ["Si", "Si", "Si", "Si"], "positions_A": [[0.0, 0.0, 0.96], [0.0, 1.358, 2.881], [1.92, 2.716, 2.881], [1.92, 4.074, 0.96]]}, "structure_after_relaxing": {"cell_A": [[3.841, 0.0, 0.0], [0.0, 5.432, 0.0], [0.0, 0.0, 3.841]], "symbols": ["Si", "Si", "Si", "Si"], "positions_A": [[0.0, 0.0, 0.96], [0.0, 1.358, 2.881], [1.92, 2.716, 2.881], [1.92, 4.074, 0.96]]}}, "second_layer": {"material": "Si0.78125Ge0.21875", "cell": "one special quasirandom structure of 32 atoms", "unstrained_a_by_Vegards_law_A": 5.48, "mean_strain_in_plane_percent": -0.88, "strain_along_growth_axis_percent": 0.25, "mean_tensile_stress_in_plane_GPa": -1.7, "mean_bond_lengths_A": {"Ge–Ge": 2.42, "Si–Ge": 2.379, "Si–Si": 2.347}, "band_gap_eV": {"HSE06": 0.965, "HSE06 with spin–orbit coupling": 0.938}, "HSE06_valleys_above_conduction_edge_eV": {"Δ": [0.07, 0.07, 0.0], "X": [0.17, 0.18, 0.06], "L": [0.99, 0.99, 0.85, 0.86], "Γ": [2.09]}, "splitting_of_top_two_valence_bands_from_its_parents_under_this_strain_eV": 0.052, "small_cells_own_highest_level_above_the_valence_edge_eV": -0.008, "structure_before_relaxing": {"cell_A": [[7.682, 0.0, 0.0], [0.0, 10.864, 0.0], [0.0, 0.0, 7.791]], "symbols": ["Si", "Si", "Si", "Si", "Si", "Si", "Si", "Si", "Si", "Si", "Si", "Si", "Si", "Si", "Si", "Ge", "Si", "Si", "Ge", "Si", "Ge", "Si", "Si", "Si", "Si", "Si", "Ge", "Si", "Ge", "Ge", "Ge", "Si"], "positions_A": [[0.0, 0.0, 0.974], [0.0, 1.358, 2.922], [1.92, 2.716, 2.922], [1.92, 4.074, 0.974], [0.0, 0.0, 4.869], [0.0, 1.358, 6.817], [1.92, 2.716, 6.817], [1.92, 4.074, 4.869], [0.0, 5.432, 0.974], [0.0, 6.79, 2.922], [1.92, 8.148, 2.922], [1.92, 9.506, 0.974], [0.0, 5.432, 4.869], [0.0, 6.79, 6.817], [1.92, 8.148, 6.817], [1.92, 9.506, 4.869], [3.841, 0.0, 0.974], [3.841, 1.358, 2.922], [5.762, 2.716, 2.922], [5.762, 4.074, 0.974], [3.841, 0.0, 4.869], [3.841, 1.358, 6.817], [5.762, 2.716, 6.817], [5.762, 4.074, 4.869], [3.841, 5.432, 0.974], [3.841, 6.79, 2.922], [5.762, 8.148, 2.922], [5.762, 9.506, 0.974], [3.841, 5.432, 4.869], [3.841, 6.79, 6.817], [5.762, 8.148, 6.817], [5.762, 9.506, 4.869]]}, "structure_after_relaxing": {"cell_A": [[7.682, 0.0, 0.0], [0.0, 10.864, 0.0], [0.0, 0.0, 7.769]], "symbols": ["Si", "Si", "Si", "Si", "Si", "Si", "Si", "Si", "Si", "Si", "Si", "Si", "Si", "Si", "Si", "Ge", "Si", "Si", "Ge", "Si", "Ge", "Si", "Si", "Si", "Si", "Si", "Ge", "Si", "Ge", "Ge", "Ge", "Si"], "positions_A": [[0.009, 0.015, 0.972], [0.023, 1.339, 2.907], [1.909, 2.714, 2.908], [1.913, 4.059, 0.975], [-0.012, 0.033, 4.855], [0.0, 1.359, 6.805], [1.913, 2.72, 6.805], [1.894, 4.035, 4.854], [0.007, 5.426, 0.969], [0.019, 6.756, 2.906], [1.913, 8.129, 2.881], [1.912, 9.506, 0.971], [0.012, 5.43, 4.859], [0.025, 6.761, 6.806], [1.89, 8.151, 6.829], [1.891, 9.477, 4.855], [3.83, 0.01, 0.968], [3.817, 1.364, 2.887], [5.771, 2.721, 2.904], [5.77, 4.089, 0.951], [3.854, 0.03, 4.86], [3.839, 1.384, 6.826], [5.768, 2.726, 6.809], [5.789, 4.066, 4.876], [3.836, 5.406, 0.992], [3.822, 6.781, 2.886], [5.769, 8.154, 2.906], [5.768, 9.553, 0.975], [3.832, 5.411, 4.833], [3.818, 6.787, 6.827], [5.796, 8.176, 6.805], [5.788, 9.528, 4.851]]}}, "superlattice_before_relaxing": {"cell_A": [[7.682, 0.0, 0.0], [0.0, 10.864, 0.0], [0.0, 0.0, 30.903]], "symbols": ["Si", "Si", "Si", "Si", "Si", "Si", "Si", "Si", "Si", "Si", "Si", "Si", "Si", "Si", "Si", "Si", "Si", "Si", "Si", "Si", "Si", "Si", "Si", "Si", "Si", "Si", "Si", "Si", "Si", "Si", "Si", "Si", "Si", "Si", "Si", "Si", "Si", "Si", "Si", "Si", "Si", "Si", "Si", "Si", "Si", "Si", "Si", "Si", "Si", "Si", "Si", "Si", "Si", "Si", "Si", "Si", "Si", "Si", "Si", "Si", "Si", "Si", "Si", "Si", "Si", "Si", "Si", "Si", "Si", "Si", "Si", "Si", "Si", "Si", "Si", "Si", "Si", "Si", "Si", "Ge", "Si", "Si", "Ge", "Si", "Ge", "Si", "Si", "Si", "Si", "Si", "Ge", "Si", "Ge", "Ge", "Ge", "Si", "Si", "Si", "Si", "Si", "Si", "Si", "Si", "Si", "Si", "Si", "Si", "Si", "Si", "Si", "Si", "Ge", "Si", "Si", "Ge", "Si", "Ge", "Si", "Si", "Si", "Si", "Si", "Ge", "Si", "Ge", "Ge", "Ge", "Si"], "positions_A": [[0.0, 0.0, 0.96], [0.0, 1.358, 2.881], [1.92, 2.716, 2.881], [1.92, 4.074, 0.96], [0.0, 0.0, 4.801], [0.0, 1.358, 6.722], [1.92, 2.716, 6.722], [1.92, 4.074, 4.801], [0.0, 0.0, 8.642], [0.0, 1.358, 10.563], [1.92, 2.716, 10.563], [1.92, 4.074, 8.642], [0.0, 0.0, 12.483], [0.0, 1.358, 14.404], [1.92, 2.716, 14.404], [1.92, 4.074, 12.483], [0.0, 5.432, 0.96], [0.0, 6.79, 2.881], [1.92, 8.148, 2.881], [1.92, 9.506, 0.96], [0.0, 5.432, 4.801], [0.0, 6.79, 6.722], [1.92, 8.148, 6.722], [1.92, 9.506, 4.801], [0.0, 5.432, 8.642], [0.0, 6.79, 10.563], [1.92, 8.148, 10.563], [1.92, 9.506, 8.642], [0.0, 5.432, 12.483], [0.0, 6.79, 14.404], [1.92, 8.148, 14.404], [1.92, 9.506, 12.483], [3.841, 0.0, 0.96], [3.841, 1.358, 2.881], [5.762, 2.716, 2.881], [5.762, 4.074, 0.96], [3.841, 0.0, 4.801], [3.841, 1.358, 6.722], [5.762, 2.716, 6.722], [5.762, 4.074, 4.801], [3.841, 0.0, 8.642], [3.841, 1.358, 10.563], [5.762, 2.716, 10.563], [5.762, 4.074, 8.642], [3.841, 0.0, 12.483], [3.841, 1.358, 14.404], [5.762, 2.716, 14.404], [5.762, 4.074, 12.483], [3.841, 5.432, 0.96], [3.841, 6.79, 2.881], [5.762, 8.148, 2.881], [5.762, 9.506, 0.96], [3.841, 5.432, 4.801], [3.841, 6.79, 6.722], [5.762, 8.148, 6.722], [5.762, 9.506, 4.801], [3.841, 5.432, 8.642], [3.841, 6.79, 10.563], [5.762, 8.148, 10.563], [5.762, 9.506, 8.642], [3.841, 5.432, 12.483], [3.841, 6.79, 14.404], [5.762, 8.148, 14.404], [5.762, 9.506, 12.483], [0.009, 0.015, 16.336], [0.023, 1.339, 18.271], [1.909, 2.714, 18.272], [1.913, 4.059, 16.339], [7.67, 0.033, 20.219], [0.0, 1.359, 22.169], [1.913, 2.72, 22.169], [1.894, 4.035, 20.218], [0.007, 5.426, 16.333], [0.019, 6.756, 18.27], [1.913, 8.129, 18.245], [1.912, 9.506, 16.335], [0.012, 5.43, 20.223], [0.025, 6.761, 22.17], [1.89, 8.151, 22.193], [1.891, 9.477, 20.219], [3.83, 0.01, 16.332], [3.817, 1.364, 18.251], [5.771, 2.721, 18.268], [5.77, 4.089, 16.315], [3.854, 0.03, 20.224], [3.839, 1.384, 22.19], [5.768, 2.726, 22.173], [5.789, 4.066, 20.24], [3.836, 5.406, 16.356], [3.822, 6.781, 18.25], [5.769, 8.154, 18.27], [5.768, 9.553, 16.339], [3.832, 5.411, 20.197], [3.818, 6.787, 22.191], [5.796, 8.176, 22.169], [5.788, 9.528, 20.215], [0.009, 0.015, 24.105], [0.023, 1.339, 26.04], [1.909, 2.714, 26.041], [1.913, 4.059, 24.108], [7.67, 0.033, 27.988], [0.0, 1.359, 29.939], [1.913, 2.72, 29.939], [1.894, 4.035, 27.987], [0.007, 5.426, 24.102], [0.019, 6.756, 26.04], [1.913, 8.129, 26.015], [1.912, 9.506, 24.104], [0.012, 5.43, 27.992], [0.025, 6.761, 29.94], [1.89, 8.151, 29.962], [1.891, 9.477, 27.988], [3.83, 0.01, 24.101], [3.817, 1.364, 26.021], [5.771, 2.721, 26.037], [5.77, 4.089, 24.085], [3.854, 0.03, 27.993], [3.839, 1.384, 29.959], [5.768, 2.726, 29.942], [5.789, 4.066, 28.01], [3.836, 5.406, 24.125], [3.822, 6.781, 26.019], [5.769, 8.154, 26.039], [5.768, 9.553, 24.109], [3.832, 5.411, 27.967], [3.818, 6.787, 29.96], [5.796, 8.176, 29.938], [5.788, 9.528, 27.984]]}, "superlattice_after_relaxing": {"cell_A": [[7.682, 0.0, 0.0], [0.0, 10.864, 0.0], [0.0, 0.0, 30.903]], "symbols": ["Si", "Si", "Si", "Si", "Si", "Si", "Si", "Si", "Si", "Si", "Si", "Si", "Si", "Si", "Si", "Si", "Si", "Si", "Si", "Si", "Si", "Si", "Si", "Si", "Si", "Si", "Si", "Si", "Si", "Si", "Si", "Si", "Si", "Si", "Si", "Si", "Si", "Si", "Si", "Si", "Si", "Si", "Si", "Si", "Si", "Si", "Si", "Si", "Si", "Si", "Si", "Si", "Si", "Si", "Si", "Si", "Si", "Si", "Si", "Si", "Si", "Si", "Si", "Si", "Si", "Si", "Si", "Si", "Si", "Si", "Si", "Si", "Si", "Si", "Si", "Si", "Si", "Si", "Si", "Ge", "Si", "Si", "Ge", "Si", "Ge", "Si", "Si", "Si", "Si", "Si", "Ge", "Si", "Ge", "Ge", "Ge", "Si", "Si", "Si", "Si", "Si", "Si", "Si", "Si", "Si", "Si", "Si", "Si", "Si", "Si", "Si", "Si", "Ge", "Si", "Si", "Ge", "Si", "Ge", "Si", "Si", "Si", "Si", "Si", "Ge", "Si", "Ge", "Ge", "Ge", "Si"], "positions_A": [[0.002, 0.019, 0.969], [0.003, 1.363, 2.895], [1.921, 2.716, 2.892], [1.915, 4.063, 0.967], [0.0, -0.002, 4.808], [0.0, 1.36, 6.726], [1.92, 2.719, 6.726], [1.921, 4.081, 4.807], [0.001, 0.003, 8.648], [-0.0, 1.361, 10.569], [1.92, 2.719, 10.57], [1.92, 4.075, 8.648], [-0.001, 0.003, 12.49], [0.003, 1.362, 14.411], [1.921, 2.718, 14.408], [1.92, 4.078, 12.49], [0.002, 5.425, 0.968], [0.001, 6.796, 2.881], [1.922, 8.152, 2.885], [1.914, 9.518, 0.968], [-0.0, 5.437, 4.803], [0.0, 6.792, 6.727], [1.921, 8.149, 6.729], [1.921, 9.505, 4.809], [0.0, 5.434, 8.648], [-0.0, 6.792, 10.569], [1.92, 8.15, 10.567], [1.92, 9.508, 8.648], [-0.002, 5.434, 12.491], [0.002, 6.798, 14.41], [1.922, 8.151, 14.4], [1.92, 9.512, 12.484], [3.838, 0.01, 0.962], [3.839, 1.358, 2.889], [5.762, 2.713, 2.891], [5.769, 4.067, 0.971], [3.841, -0.0, 4.809], [3.841, 1.361, 6.727], [5.762, 2.719, 6.725], [5.761, 4.078, 4.806], [3.841, 0.003, 8.647], [3.841, 1.361, 10.567], [5.762, 2.718, 10.565], [5.762, 4.076, 8.646], [3.842, 0.003, 12.487], [3.838, 1.358, 14.409], [5.76, 2.715, 14.406], [5.761, 4.073, 12.486], [3.841, 5.403, 1.0], [3.841, 6.791, 2.894], [5.761, 8.151, 2.891], [5.768, 9.535, 0.994], [3.842, 5.438, 4.815], [3.841, 6.793, 6.734], [5.762, 8.15, 6.732], [5.761, 9.505, 4.812], [3.841, 5.433, 8.65], [3.841, 6.792, 10.567], [5.762, 8.15, 10.566], [5.762, 9.51, 8.648], [3.842, 5.433, 12.485], [3.838, 6.793, 14.401], [5.76, 8.151, 14.403], [5.761, 9.508, 12.484], [0.007, -0.004, 16.326], [0.02, 1.334, 18.256], [1.909, 2.714, 18.26], [1.918, 4.07, 16.332], [7.669, 0.037, 20.212], [-0.0, 1.358, 22.165], [1.913, 2.717, 22.165], [1.892, 4.026, 20.211], [0.005, 5.432, 16.325], [0.019, 6.749, 18.269], [1.911, 8.125, 18.24], [1.918, 9.495, 16.327], [0.012, 5.425, 20.221], [0.026, 6.758, 22.165], [1.889, 8.151, 22.186], [1.889, 9.478, 20.211], [3.833, -0.0, 16.33], [3.818, 1.364, 18.242], [5.771, 2.725, 18.257], [5.763, 4.097, 16.304], [3.854, 0.031, 20.216], [3.84, 1.382, 22.185], [5.768, 2.724, 22.169], [5.79, 4.061, 20.236], [3.834, 5.434, 16.316], [3.821, 6.78, 18.235], [5.77, 8.15, 18.259], [5.762, 9.524, 16.306], [3.83, 5.404, 20.182], [3.817, 6.783, 22.179], [5.797, 8.175, 22.159], [5.789, 9.529, 20.204], [0.009, 0.012, 24.099], [0.023, 1.336, 26.034], [1.909, 2.711, 26.034], [1.913, 4.057, 24.102], [7.67, 0.031, 27.982], [-0.003, 1.356, 29.932], [1.912, 2.718, 29.935], [1.893, 4.029, 27.981], [0.007, 5.424, 24.097], [0.02, 6.753, 26.033], [1.913, 8.128, 26.01], [1.912, 9.504, 24.099], [0.014, 5.428, 27.985], [0.024, 6.752, 29.934], [1.888, 8.148, 29.967], [1.89, 9.471, 27.988], [3.83, 0.007, 24.096], [3.816, 1.361, 26.015], [5.771, 2.719, 26.035], [5.769, 4.087, 24.081], [3.853, 0.028, 27.99], [3.843, 1.385, 29.955], [5.77, 2.727, 29.941], [5.79, 4.066, 28.008], [3.835, 5.404, 24.118], [3.821, 6.778, 26.014], [5.769, 8.151, 26.036], [5.768, 9.55, 24.103], [3.83, 5.409, 27.965], [3.82, 6.783, 29.964], [5.8, 8.173, 29.94], [5.789, 9.526, 27.984]]}, "run_times": ["r²SCAN+rVV10 relaxation of a strained layer in VASP, 2 runs (4 to 32 atoms): 40 to 757 s each on 16 vCPUs (AMD EPYC, Intel Xeon).", "r²SCAN and HSE06 levels of a strained layer in VASP, 2 runs (4 to 32 atoms): 31 to 749 s each on 16 vCPUs (Intel Xeon).", "r²SCAN levels of a strained layer, without and with spin–orbit coupling, in VASP, 2 runs (4 to 32 atoms): 21 to 397 s each on 16 vCPUs (AMD EPYC, Intel Xeon).", "r²SCAN relaxation of the superlattice in VASP (128 atoms): 417 s on 60 vCPUs (Intel Xeon)."]}